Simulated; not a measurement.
{"formula": "C11H17NO5", "space_group": "P2_1", "property": "effective masses", "method": {"name": "r²SCAN+rVV10 without spin–orbit coupling or phonons, as the bare bands' conductivity masses, averaged over each edge's carriers at 300 K", "program": "The DFT code and BoltzTraP2 26.3.1"}, "notes": ["A carrier's mass is the harmonic mean over directions.", "The distance to the next band is the least at one k-point, among the states within 0.1 eV of the edge.", "A density-of-states mass gives the effective density of states at 300 K, and can lie under the conductivity mass where a band isn't parabolic.", "Values are capped at 50 mₑ. A heavier mass is only rough, and the interpolation's noise can make it far too light.", "Coordinates of k are in the reciprocal axes of the conventional cell.", "The remaining notes are on the crystal's structure and ground state.", "In a crystal of molecules, the gap in r²SCAN+rVV10 was typically 35 to 45% narrower than by G₀W₀ in our tests."], "structure": {"cell": {"a": 6.813, "b": 8.656, "c": 10.325, "beta": 104.17}, "sites": [["C", "2a", 0.0224, 0, 0.1087], ["C", "2a", 0.0395, 0.3609, 0.5762], ["C", "2a", 0.0655, 0.6128, 0.819], ["C", "2a", 0.2224, 0.5088, 0.2738], ["C", "2a", 0.2506, 0.9767, 0.1681], ["C", "2a", 0.2559, 0.7917, 0.3483], ["C", "2a", 0.3149, 0.6643, 0.2583], ["C", "2a", 0.3231, 0.8479, 0.0897], ["C", "2a", 0.3675, 0.1225, 0.1538], ["C", "2a", 0.372, 0.7775, 0.4928], ["C", "2a", 0.3851, 0.059, 0.7875], ["H", "2a", -0.0009, 0.5432, 0.9933], ["H", "2a", 0.0178, 0.9794, 0.4378], ["H", "2a", 0.0077, 0.3016, 0.4799], ["H", "2a", 0.0567, 0.3899, 0.8943], ["H", "2a", 0.0582, 0.515, 0.2468], ["H", "2a", 0.2023, 0.3629, 0.6193], ["H", "2a", 0.2361, 0.106, 0.7854], ["H", "2a", 0.2708, 0.4252, 0.2092], ["H", "2a", 0.272, 0.47, 0.3771], ["H", "2a", 0.2667, 0.8649, 0.9824], ["H", "2a", 0.319, 0.6772, 0.5384], ["H", "2a", 0.3474, 0.8809, 0.5469], ["H", "2a", 0.3694, 0.942, 0.7469], ["H", "2a", 0.4756, 0.0558, 0.8905], ["H", "2a", 0.4887, 0.8433, 0.1144], ["H", "2a", 0.5103, 0.1374, 0.2314], ["H", "2a", 0.4673, 0.2647, 0.5009], ["O", "2a", 0.0454, 0.7788, 0.3301], ["O", "2a", 0.2408, 0.7063, 0.121], ["O", "2a", 0.3062, 0.9424, 0.307], ["O", "2a", 0.3138, 0.2131, 0.0631], ["O", "2a", 0.4725, 0.1611, 0.7084], ["N", "2a", 0.134, 0.7048, 0.762]], "relaxed_in": "r²SCAN+rVV10", "starting_structure": "a measured one from the Crystallography Open Database"}, "values": {"electron_mass_mₑ": 22, "electron_masses_by_direction_mₑ": {"at 2° from a": 8.7, "along b": "over 50", "at 2° from the normal to the ab plane": "over 50"}, "electron_density_of_states_mass_mₑ": 15, "effective_density_of_conduction_states_at_300_K_per_cm3": 1.5e+21, "conduction_bottom_at": "zone-boundary point k = (0.5, 0, 0)", "distance_to_the_next_conduction_band_eV": 0.0, "hole_mass_mₑ": 17, "hole_masses_by_direction_mₑ": {"along b": 11, "at 8° from a": 16, "at 8° from the normal to the ab plane": "over 50"}, "hole_density_of_states_mass_mₑ": 9.3, "effective_density_of_valence_states_at_300_K_per_cm3": 7.2e+20, "valence_top_at": "zone-boundary point k = (0.5, 0, −0.5)", "distance_to_the_next_valence_band_eV": 0.0}, "ground_state": {"method": "r²SCAN+rVV10", "program": "dft", "energy_above_hull_meV_per_atom": 255, "magnetic_order": "none"}, "notes_on_the_results": {"notes": ["Electrons, whose edge lies at the zone-boundary point k = (0.5, 0, 0): 8.72 mₑ at 2° from a, 67 along b and 100 at 2° from the normal to the ab plane, with a harmonic mean of 21.6. Their density-of-states mass, with all bands and valleys, is 15.4 mₑ. At the edge's own wavevector, the next band lies 0.05 eV higher. Among the states within 0.1 eV of the edge, that vertical distance falls to zero.", "Holes, whose edge lies at the zone-boundary point k = (0.5, 0, −0.5): 10.7 mₑ along b, 15.8 at 8° from a and 54 at 8° from the normal to the ab plane, with a harmonic mean of 17.1. Their density-of-states mass, with all bands and valleys, is 9.34 mₑ. At the edge's own wavevector, the next band lies 0.17 eV lower. Among the states within 0.1 eV of the edge, that vertical distance falls to zero.", "The remaining notes are on the crystal's structure and ground state.", "Its volume ends 5% smaller than in the measured structure from which it began. The calculation leaves out thermal and zero-point expansion."], "on_the_method": {"known_error": "We have no test on crystals of molecules or on bands as narrow as its electrons' and holes', whose masses depend strongly on the functional, and whose real carriers often hop as small polarons."}}, "run_times": {"this_property": ["r²SCAN+rVV10 single point with band energies, 4 runs (68 atoms, 20 k-points): from 13 s (bands at 32 k-points) to 2.5 min (bands at 320 k-points) on 16 vCPUs, summing to 6.7 min.", "BoltzTraP2, band interpolation and Boltzmann transport (68 atoms, 8 bands, 135 irreducible k-points): 3 s on 4 vCPUs (AMD EPYC).", "Together these used 1.8 vCPU-hours."]}}